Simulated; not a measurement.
{"material": "amorphous Al₃₈La₃₂Hf₃₀ oxide", "family": "amorphous high-κ oxides", "design": {"base": "La", "second": "Hf", "second_percent": 30, "third": "Al", "third_percent": 38, "fourth": null, "fourth_percent": 0, "nitrogen": 0}, "nominal_atomic_percent": {"Al": 14.34, "Hf": 11.32, "La": 12.08, "O": 62.26}, "method": "One cell of this glass, which learned potentials quenched from the melt and DFT then relaxed. One cell's values scatter about the glass's. Springs kept the hot anions from pairing. So fast a quench leaves more disorder than a real glass has, and the composition may really crystallise or unmix. VASP then calculated the cells in r²SCAN+rVV10 at one k-point, without spin. A cell counts as relaxed if no force is over 0.15 eV/Å. A learned potential proposes how the ions follow a strain or a field, and directions in which it slides are pinned. That can leave one cell's modulus a fifth too high. The moduli are Voigt's averages, an upper bound. Neighbours are counted within 1.32 times the cation's usual distance to its three nearest anions, and their means are over the cations. The mean bond length averages each kind of bond's median. The formation energy is from the elements' crystals and molecules, whose runs had their own cutoff and k-meshes, with no correction. The electrons' responses are plain r²SCAN's. The spectrum is of independent electrons on a finer mesh, with the empty bands raised by HSE06's shift. Tauc's line is fitted where α is 30,000 to 200,000 per cm, and no gap is given where it ends well below the cells' lowest transitions. The index is at 633 nm, from ε∞ in a finite field, with that spectrum's dispersion.", "check_against_measurements": {"summary": "Against measurements on dense films and bulk glasses of oxides and oxynitrides, this method's mean error, and its root-mean-square error in a change, were: density 1% low and 5% (45 cases); Young's modulus 18% low and 21% (29 cases); index 1% high and 3% (34 cases); dielectric constant κ 3% low and 37% (76 cases); Tauc gap 13% low and 23% (31 cases, and 1 with no value). Over amorphous materials of all sorts, they were 1% high and 2% for 50 bond lengths, and 1% high and 13% for 53 coordination numbers. No formation energy or thermal conductivity was compared.", "properties": {"density": {"bar": "met", "least_change_taken_as_resolved": "12%"}, "Young's modulus": {"bar": "missed, with an error in a change of 21% (23% among films), against a bar of 11% and 64% for predicting no change", "least_change_taken_as_resolved": "26%"}, "refractive index": {"bar": "missed, with an error in a change of 4.1% among films, against a bar of 3.5% and 19% for predicting no change", "least_change_taken_as_resolved": "7%"}, "dielectric constant κ": {"bar": "missed, with an error in a change of 37% (45% among films), against a bar of 15% and 90% for predicting no change", "least_change_taken_as_resolved": "57%"}, "Tauc gap": {"bar": "missed, with an error in a change of 23%, against a bar of 9% and 39% for predicting no change", "least_change_taken_as_resolved": "26%"}, "mean bond length": {"bar": "missed, with an error in a change of 2.7% among films, against a bar of 2% and 22% for predicting no change", "least_change_taken_as_resolved": "4%"}, "mean coordination number": {"bar": "missed, with an error in a change of 13% (15% among films), against a bar of 10% and 69% for predicting no change", "least_change_taken_as_resolved": "17%"}}}, "known_limit": "In the comparison with measurements, five of nine films with much La or Zr had a calculated κ of 1.6 to 1.8 times the measured one, though two of LaLuO₃ had a third too little. So a rise in κ that comes from adding either may not be real.", "atoms_in_the_cell": {"Al": 14, "Hf": 11, "La": 12, "O": 61}, "density_g_per_cm3": 6.121, "youngs_modulus_gpa": 98.677, "mean_coordination": 5.703, "mean_bond_length_angstrom": 2.164, "formation_energy_ev_per_atom": -3.57, "static_dielectric_constant": 16.051, "refractive_index": 1.917, "tauc_gap_ev": 5.763, "bulk_modulus_gpa": 95.785, "shear_modulus_gpa": 37.144, "electronic_dielectric_constant": 3.584, "hse06_gap_between_levels_at_gamma_ev": 5.354, "failures": [], "structure_from_the_learned_potential": {"cubic_cell_side_angstrom": 11.065, "positions_angstrom": {"Al": [[6.544, 1.283, 9.511], [3.284, 8.053, 9.217], [5.074, 3.287, 7.554], [5.495, 10.0, 1.909], [2.351, 3.642, 6.373], [7.091, 3.746, 10.998], [1.211, 1.475, 10.574], [7.219, 5.423, 7.188], [5.299, 5.644, 9.587], [1.755, 3.485, 1.877], [10.875, 0.546, 6.136], [2.902, 9.909, 6.717], [3.756, 10.96, 9.499], [9.85, 0.191, 8.975]], "Hf": [[7.398, 1.987, 2.81], [1.957, 6.403, 2.581], [10.085, 7.574, 2.032], [10.819, 7.441, 9.811], [9.067, 8.795, 7.32], [4.054, 8.351, 4.396], [10.741, 0.555, 2.509], [10.913, 3.334, 4.492], [4.596, 1.599, 1.142], [6.061, 8.122, 7.142], [0.738, 9.302, 4.403]], "La": [[8.701, 5.837, 4.478], [6.179, 6.746, 1.88], [7.721, 9.575, 10.651], [8.105, 9.886, 4.121], [3.28, 1.104, 4.331], [1.02, 6.558, 6.473], [2.028, 9.717, 1.156], [7.929, 2.07, 6.245], [4.736, 4.712, 4.529], [9.971, 4.058, 0.797], [2.3, 4.969, 9.967], [10.274, 3.746, 8.321]], "O": [[5.659, 9.042, 3.364], [10.684, 4.955, 5.558], [7.827, 3.45, 1.485], [1.123, 3.121, 0.14], [9.694, 5.639, 2.312], [1.512, 10.973, 3.333], [3.124, 0.061, 7.927], [5.406, 2.582, 2.752], [2.401, 8.504, 3.128], [7.322, 9.458, 6.231], [2.578, 5.0, 1.204], [1.655, 7.368, 8.94], [0.104, 2.53, 2.523], [10.07, 9.496, 9.261], [6.053, 4.305, 6.45], [3.118, 9.457, 10.213], [6.243, 5.275, 11.003], [6.357, 0.443, 1.624], [5.474, 11.027, 9.888], [8.786, 0.59, 2.259], [5.112, 7.203, 5.595], [2.722, 5.222, 5.667], [10.63, 9.474, 2.574], [7.778, 6.938, 6.431], [6.215, 6.333, 8.304], [7.443, 8.692, 8.634], [8.505, 4.285, 7.083], [8.822, 3.099, 4.129], [8.22, 0.637, 9.566], [6.239, 2.051, 7.983], [8.273, 7.829, 2.94], [3.896, 2.794, 6.357], [10.948, 5.454, 10.055], [2.968, 2.285, 2.165], [0.467, 0.335, 0.638], [7.023, 0.963, 4.523], [6.661, 5.42, 3.615], [1.496, 4.148, 7.826], [4.47, 4.236, 8.908], [8.525, 3.738, 9.998], [0.933, 7.374, 0.98], [9.346, 7.751, 0.157], [1.209, 4.591, 3.23], [9.6, 10.961, 7.225], [4.022, 6.715, 10.052], [0.018, 1.408, 9.243], [3.97, 6.544, 3.113], [0.349, 7.21, 3.755], [4.119, 8.623, 7.766], [5.952, 2.426, 10.769], [1.607, 2.572, 5.152], [10.25, 0.163, 4.527], [1.29, 10.667, 6.051], [5.944, 8.784, 0.754], [4.016, 10.184, 5.319], [2.984, 1.121, 10.597], [10.092, 7.136, 8.002], [2.236, 8.405, 5.729], [3.964, 10.849, 1.925], [10.148, 8.69, 5.583], [10.392, 2.247, 6.309]]}}, "structure_relaxed_by_dft": {"cubic_cell_side_angstrom": 11.058, "positions_angstrom": {"Al": [[6.541, 1.288, 9.508], [3.272, 8.061, 9.215], [5.061, 3.287, 7.547], [5.499, 9.995, 1.905], [2.335, 3.637, 6.366], [7.07, 3.745, 11.0], [1.214, 1.477, 10.558], [7.213, 5.43, 7.185], [5.288, 5.649, 9.581], [1.75, 3.483, 1.87], [10.877, 0.549, 6.14], [2.908, 9.913, 6.714], [3.759, 10.965, 9.495], [9.851, 0.191, 8.964]], "Hf": [[7.396, 1.972, 2.825], [1.955, 6.393, 2.578], [10.09, 7.559, 2.031], [10.808, 7.442, 9.807], [9.056, 8.78, 7.318], [4.055, 8.337, 4.39], [10.741, 0.542, 2.504], [10.9, 3.321, 4.481], [4.588, 1.587, 1.138], [6.055, 8.126, 7.142], [0.746, 9.297, 4.404]], "La": [[8.695, 5.82, 4.487], [6.191, 6.747, 1.881], [7.731, 9.583, 10.652], [8.122, 9.862, 4.117], [3.309, 1.117, 4.32], [1.001, 6.567, 6.456], [2.022, 9.71, 1.165], [7.934, 2.042, 6.259], [4.722, 4.713, 4.534], [9.949, 4.026, 0.785], [2.28, 4.989, 9.957], [10.259, 3.774, 8.307]], "O": [[5.661, 9.032, 3.357], [10.684, 4.946, 5.539], [7.801, 3.445, 1.493], [1.121, 3.119, 0.138], [9.726, 5.614, 2.309], [1.516, 10.964, 3.328], [3.122, 0.077, 7.924], [5.385, 2.524, 2.81], [2.404, 8.489, 3.116], [7.318, 9.444, 6.224], [2.574, 4.997, 1.199], [1.644, 7.377, 8.94], [0.095, 2.525, 2.509], [10.068, 9.487, 9.248], [6.037, 4.317, 6.456], [3.114, 9.465, 10.211], [6.233, 5.279, 11.0], [6.367, 0.439, 1.61], [5.473, 11.028, 9.894], [8.781, 0.572, 2.26], [5.11, 7.195, 5.598], [2.694, 5.22, 5.652], [10.623, 9.46, 2.583], [7.781, 6.944, 6.437], [6.214, 6.34, 8.303], [7.443, 8.689, 8.633], [8.498, 4.297, 7.045], [8.809, 3.093, 4.133], [8.222, 0.653, 9.557], [6.228, 2.054, 7.979], [8.275, 7.805, 2.934], [3.892, 2.809, 6.332], [10.928, 5.451, 10.057], [2.964, 2.287, 2.158], [0.462, 0.333, 0.626], [7.042, 0.943, 4.535], [6.655, 5.404, 3.614], [1.489, 4.157, 7.819], [4.46, 4.236, 8.904], [8.496, 3.724, 9.987], [0.934, 7.375, 0.961], [9.339, 7.766, 0.165], [1.222, 4.577, 3.23], [9.59, 10.956, 7.216], [4.012, 6.722, 10.041], [0.022, 1.415, 9.228], [3.973, 6.537, 3.11], [0.358, 7.203, 3.755], [4.108, 8.633, 7.762], [5.932, 2.426, 10.77], [1.597, 2.557, 5.155], [10.262, 0.189, 4.525], [1.285, 10.643, 6.058], [5.963, 8.78, 0.751], [4.012, 10.181, 5.307], [2.991, 1.132, 10.599], [10.089, 7.119, 7.993], [2.251, 8.398, 5.714], [3.967, 10.835, 1.923], [10.137, 8.687, 5.571], [10.384, 2.247, 6.314]]}}, "run_times": ["melt and quench on the learned potential PET-MAD-S 1.6 (with VASP's single points, to correct its pressure), 6 runs (98 to 101 atoms): 3,887 to 5,449 s each on 4 vCPUs (Intel Xeon).", "r²SCAN+rVV10 relaxation in VASP, 6 runs (98 to 101 atoms): 343 to 942 s each on 16 vCPUs (AMD EPYC, Intel Xeon).", "r²SCAN response to a field in VASP, 4 runs (98 atoms): 1,644 to 2,717 s each on 16 vCPUs (AMD EPYC).", "r²SCAN+rVV10 force constants in VASP, 4 runs (98 atoms): 636 to 1,732 s each on 16 vCPUs (AMD EPYC).", "r²SCAN+rVV10 elastic constants in VASP, 6 runs (98 to 101 atoms): 1,160 to 1,899 s each on 16 vCPUs (AMD EPYC, Intel Xeon).", "HSE06 levels in VASP, 4 runs (98 atoms): 293 to 331 s each on 16 vCPUs (AMD EPYC).", "r²SCAN optical spectrum in VASP, 4 runs (98 atoms): 720 to 1,255 s each on 16 vCPUs (AMD EPYC)."]}